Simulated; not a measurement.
{"formula": "RhIrPt6", "space_group": "P4/mmm", "property": "plasma frequency and Fermi velocity", "method": {"name": "r²SCAN", "program": "The DFT code and BoltzTraP2 26.3.1", "known_error": "In our tests on 28 metals, its plasma frequencies missed the measured ones by 13% in the median and were mostly too high, most of all in the magnets Fe and FeSn, at 1.7 and 2.6 times the measured."}, "notes": ["BoltzTraP2 interpolated the bands from 14674 irreducible k-points. The sums over the Fermi surface are at 300 K, without spin–orbit coupling. The plasma frequency is Drude's, unscreened. All electrons are taken to have one mean free path λ, which isn't calculated. Correlations that make electrons heavier are left out."], "structure": {"cell": {"a": 3.91, "c": 7.827}, "sites": [["Rh", "1a", 0, 0, 0], ["Ir", "1b", 0, 0, 0.5], ["Pt", "1c", 0.5, 0.5, 0], ["Pt", "1d", 0.5, 0.5, 0.5], ["Pt", "4i", 0, 0.5, 0.2506]], "relaxed_in": "r²SCAN", "starting_structure": "a calculated one from the Alexandria database"}, "values": {"plasma_frequency_eV": 7.09, "rms_fermi_velocity_1e5_m_per_s": 4.31, "resistivity_times_mean_free_path_1e-16_ohm_m2": 4.64, "lowest_plasma_frequency_eV": 6.64, "highest_plasma_frequency_eV": 7.31, "resistivity_times_mean_free_path_along_best_axis_1e-16_ohm_m2": 4.44, "resistivity_times_mean_free_path_along_worst_axis_1e-16_ohm_m2": 5.1}, "ground_state": {"method": "r²SCAN", "program": "dft", "energy_above_hull_meV_per_atom": 51, "magnetic_order": "none"}, "notes_on_the_results": {"notes": ["The plasma frequency is 7.31 eV in the ab plane and 6.64 along c, with a root mean square of 7.09. On their own k-mesh, these sums have 1.55 states per eV and atom at the Fermi level.", "The resistivity times λ is 4.44 × 10⁻¹⁶ Ω m² in the ab plane and 5.10 along c, with a harmonic mean of 4.64."]}, "run_times": {"this_property": ["r²SCAN single point with band energies, 2 runs (8 atoms, 384 k-points): 29 s (bands at 72 k-points) and 34 s (bands at 168 k-points) on 4 vCPUs (Intel Xeon).", "r²SCAN single point with band energies, 34 runs (8 atoms, 384 k-points): from 10 s (bands at 320 k-points) to 34 s (bands at 979 k-points) on 16 vCPUs, summing to 8.9 min.", "BoltzTraP2, band interpolation and Boltzmann transport, 5 runs (8 atoms, 13 bands): from 7 s (72 irreducible k-points) to 64 s (2,736 irreducible k-points) on 4 vCPUs (Intel Xeon), summing to 1.8 min.", "BoltzTraP2, band interpolation and Boltzmann transport, 2 runs (8 atoms, 13 bands): 4.7 min (7,140 irreducible k-points) and 18 min (14,674 irreducible k-points) on 32 vCPUs.", "Together these used 15 vCPU-hours."]}}